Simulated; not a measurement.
{"formula": "ScZrPd2", "space_group": "P4/mmm", "property": "Bader charges", "method": {"name": "r²SCAN, with Bader's analysis of the density", "program": "our DFT code", "known_error": "In our tests on over 100 crystals, our DFT code's and VASP's mean charges of an element differed by 0.01 e in the median, and by about 0.3 e at most, in perchlorates, where our DFT code's match a calculation with all the electrons."}, "notes": ["A Bader charge is not an oxidation state: in a salt it's usually smaller, and in an alloy it also counts how the atoms share the space.", "Our own script averages the atoms' charges, and gives any maximum of the density on a bond between two like atoms of a non-metal or metalloid to those atoms.", "Electrons between the atoms, as in an electride, count as an atom's unless the density has a maximum there."], "values": {"mean_charges_e": {"Sc": 1.6, "Zr": 1.55, "Pd": -1.57}, "mean_basin_volumes_Å3": {"Sc": 11.0, "Zr": 14.5, "Pd": 23.8}}, "structure": {"cell": {"a": 4.765, "c": 3.221}, "sites": [["Sc", "1a", 0, 0, 0], ["Zr", "1c", 0.5, 0.5, 0], ["Pd", "2e", 0, 0.5, 0.5]], "relaxed_in": "r²SCAN", "starting_structure": "a calculated one from the Alexandria database"}, "ground_state": {"method": "r²SCAN", "program": "our DFT code", "energy_above_hull_meV_per_atom": 58, "magnetic_order": "none"}, "run_times": {"this_property": ["Our DFT code, r²SCAN single point with Bader charges (4 atoms, 2,744 k-points): 36 s on 4 vCPUs (Intel Xeon)."]}}